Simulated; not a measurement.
{"formula": "Ca4PdN2", "space_group": "Cmcm", "property": "effective masses", "method": {"name": "r²SCAN without spin–orbit coupling or phonons, as the bare bands' conductivity masses, averaged over each edge's carriers at 300 K", "program": "The DFT code and BoltzTraP2 26.3.1", "known_error": "In our tests against HSE06 with spin–orbit coupling, r²SCAN's mean masses were 8% off for the electrons of 12 semiconductors and 13% off for the holes of nine, which were mostly too light."}, "notes": ["A carrier's mass is the harmonic mean over directions.", "The distance to the next band is the least at one k-point, among the states within 0.1 eV of the edge.", "Coordinates of k are in the reciprocal axes of the conventional cell."], "structure": {"cell": {"a": 3.675, "b": 12.082, "c": 12.311}, "sites": [["Ca", "4a", 0, 0, 0], ["Ca", "4c", 0, 0.4398, 0.25], ["Ca", "8f", 0, 0.2617, 0.5999], ["Pd", "4c", 0, 0.1223, 0.25], ["N", "8f", 0, 0.3637, 0.0697]], "relaxed_in": "r²SCAN", "starting_structure": "a calculated one from the Alexandria database"}, "values": {"electron_mass_mₑ": 0.69, "electron_masses_by_direction_mₑ": {"along b": 0.43, "along a": 0.76, "along c": 1.5}, "electron_density_of_states_mass_mₑ": 1.2, "effective_density_of_conduction_states_at_300_K_per_cm3": 3.2e+19, "conduction_bottom_at": "near k = (0, 0.8, 0)", "distance_to_the_next_conduction_band_eV": 0.01, "hole_mass_mₑ": 0.57, "hole_masses_by_direction_mₑ": {"along a": 0.2, "along c": 7.3, "along b": 23}, "hole_density_of_states_mass_mₑ": 3.5, "effective_density_of_valence_states_at_300_K_per_cm3": 1.6e+20, "valence_top_at": "near k = (0.49, 0, 0.01)", "distance_to_the_next_valence_band_eV": 0.0}, "ground_state": {"method": "r²SCAN", "program": "dft", "energy_above_hull_meV_per_atom": 66, "magnetic_order": "none"}, "notes_on_the_results": {"notes": ["The remaining notes are on the crystal's structure and ground state.", "At its size, the gap in r²SCAN is typically 20 to 40% too narrow, by our tests, and can be under half the real one."]}, "run_times": {"this_property": ["r²SCAN single point with band energies, 6 runs (14 atoms, 80 k-points): from 9 s (bands at 50 k-points) to 20 s (bands at 246 k-points) on 16 vCPUs (AMD EPYC), summing to 93 s.", "r²SCAN single point with band energies (14 atoms, 80 k-points, bands at 2 k-points): 16 s on 4 vCPUs (AMD EPYC).", "BoltzTraP2, band interpolation and Boltzmann transport (14 atoms, 6 bands, 694 irreducible k-points): 24 s on 4 vCPUs (AMD EPYC).", "Together these used 27 vCPU-minutes."]}}